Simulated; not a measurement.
{"formula": "BaMg2Ga2N4", "space_group": "Cm", "property": "electric field gradients and quadrupole couplings", "method": {"name": "r²SCAN", "program": "dft", "known_error": "In our tests on 74 crystals, 83 quadrupole couplings of various elements lay typically 10% from the measured ones, and within 25% four times in five, though small ones can be far off."}, "notes": ["The gradients are for atoms at rest. Vzz is the tensor's principal value of largest size. A coupling is the size of eQVzz/h, for the isotope's tabulated quadrupole moment Q (Stone, IAEA, INDC(NDS)-0833, 2021). A site's number counts its element's sites in the structure's order.", "The remaining notes are on the crystal's structure and ground state.", "The gap in r²SCAN is typically 20 to 30% too narrow, by our tests."], "structure": {"cell": {"a": 11.835, "b": 3.412, "c": 8.397, "beta": 134.81}, "sites": [["Ba", "2a", 0, 0, 0], ["Mg", "2a", 0.1766, 0, 0.5504], ["Mg", "2a", 0.636, 0, 0.8142], ["Ga", "2a", 0.3692, 0, 0.1799], ["Ga", "2a", 0.813, 0, 0.4547], ["N", "2a", 0.2498, 0, 0.8574], ["N", "2a", 0.3962, 0, 0.6272], ["N", "2a", 0.5958, 0, 0.3595], ["N", "2a", 0.7859, 0, 0.1969]], "relaxed_in": "r²SCAN", "starting_structure": "a calculated one, made by putting other elements into a structure from the Materials Project or the Crystallography Open Database and relaxing it with the learned potential PET-OMat"}, "values": {"sites": {"Ba": {"Vzz_1e21_V_per_m2": 4.74, "asymmetry": 0.13, "isotope": "137Ba", "quadrupole_coupling_size_MHz": 27.0, "highest_NQR_line_MHz": 13.6}, "Mg1": {"Vzz_1e21_V_per_m2": 2.71, "asymmetry": 0.16, "isotope": "25Mg", "quadrupole_coupling_size_MHz": 13.0, "highest_NQR_line_MHz": 3.89}, "Mg2": {"Vzz_1e21_V_per_m2": 3.97, "asymmetry": 0.09, "isotope": "25Mg", "quadrupole_coupling_size_MHz": 19.1, "highest_NQR_line_MHz": 5.72}, "Ga1": {"Vzz_1e21_V_per_m2": -3.22, "asymmetry": 0.4, "Vzz_axis": "towards a neighbouring N", "isotope": "69Ga", "quadrupole_coupling_size_MHz": 13.3, "highest_NQR_line_MHz": 6.83}, "Ga2": {"Vzz_1e21_V_per_m2": 7.88, "asymmetry": 0.05, "Vzz_axis": "at 87° to its shortest bond (to N)", "isotope": "69Ga", "quadrupole_coupling_size_MHz": 32.6, "highest_NQR_line_MHz": 16.3}, "N1": {"Vzz_1e21_V_per_m2": 3.1, "asymmetry": 0.44, "isotope": "14N", "quadrupole_coupling_size_MHz": 1.53, "highest_NQR_line_MHz": 1.32}, "N2": {"Vzz_1e21_V_per_m2": 4.2, "asymmetry": 0.69, "isotope": "14N", "quadrupole_coupling_size_MHz": 2.08, "highest_NQR_line_MHz": 1.92}, "N3": {"Vzz_1e21_V_per_m2": 5.14, "asymmetry": 0.5, "isotope": "14N", "quadrupole_coupling_size_MHz": 2.54, "highest_NQR_line_MHz": 2.23}, "N4": {"Vzz_1e21_V_per_m2": -2.83, "asymmetry": 0.28, "isotope": "14N", "quadrupole_coupling_size_MHz": 1.4, "highest_NQR_line_MHz": 1.15}}}, "ground_state": {"method": "r²SCAN", "program": "dft", "energy_above_hull_meV_per_atom": 0, "magnetic_order": "none"}, "notes_on_the_results": {"notes": ["By Löwdin's projections, Ga1's p orbital along the axis of Vzz holds 0.57 electrons, and the two across it 0.53 each on average; Ga2's p orbital along the axis of Vzz holds 0.53 electrons, and the two across it 0.54 each on average. These counts move charge from anions to cations, so they compare only between sites with like neighbours, and to about 0.03 electron. In our tests an imbalance of under 0.2 electron followed the gradient poorly."]}, "run_times": {"this_property": ["r²SCAN single point with electric field gradients (9 atoms, 375 k-points): 20 s on 4 vCPUs (AMD EPYC).", "r²SCAN single point (9 atoms, 375 k-points): 29 s on 4 vCPUs (AMD EPYC).", "Together these used 3.3 vCPU-minutes."]}}